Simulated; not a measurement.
{"material": "amorphous Hf₀.₆Zr₀.₄O₂ on SiGe₃", "family": "amorphous insulators on silicon, germanium and other cubic channels", "design": {"channel": "SiGe3", "host": "Hf", "guest": "Zr", "share": 0.4, "nitrogen": 0}, "what": "one periodic stack of amorphous Hf₀.₆Zr₀.₄O₂ and SiGe₃(001), with two interfaces", "formula": "Hf24Zr16Ge64O96Si24", "method": "A stack is periodic, with two abrupt interfaces on SiGe₃(001), and has no native oxide, interlayer, hydrogen or fixed charge. The insulator has just enough extra anions to take the electrons of the faces' cut bonds. The channel is an unstrained, ordered cell of eight atoms, and not a random alloy. The insulator was melted and quenched between the faces by the learned potential PET-MAD, with every mass set to 25 u, under restraints that keep the channel whole, its back bonds free of anions, the anions apart and the film unpolarised. Then r²SCAN relaxed it for up to about eight steps at one k-point, with the channel's inner planes held, and lined up the two sides by the potentials at their atoms. The insulator's edges are medians over 6 cells of the glass alone, which PET-MAD quenched and r²SCAN relaxed. They are from PBE0 with 1/ε∞ of exact exchange, in one snapshot of PET-MAD's zero-point and 300 K vibrations. The channel's edges are HSE06's at r²SCAN's lattice, with the valence edge raised as spin–orbit coupling raises r²SCAN's. The code is our DFT code, but for the channel's lattice and spin–orbit shift and the glass's ε∞, which are VASP's.", "check_against_measurements": {"summary": "This method failed its check, against internal photoemission from one group on 12 channels and photoemission from seven groups on silicon. Between channels, a change in the insulator's conduction edge over the channel's valence edge was 0.68 eV off (root mean square), where 0.5 was allowed and predicting no change gives 0.70. A change of insulator was 0.69 eV off for electrons, against 0.64, and 0.87 for holes, against 0.92. Without silica, both were about twice as far off as predicting no change. Against internal photoemission, the conduction edges of insulators other than silica lay 0.5 eV too low on silicon, on average, and 0.5 eV too high on germanium. Barriers for holes were 0.7 eV too high on average, and Al₂O₃'s and HfO₂'s on silicon 0.9 to 2.3 eV too high. Nine of the alloy channels weren't compared, SiGe among them. The channel's gap, which the barrier for electrons subtracts, is unchecked, as are the density, the permittivity and the bonds.", "properties": {}}, "caveats": ["The potential feels no long-range field, and it sets where the ions near the interface end up, and so the interface's dipole. Melting eight pairs again in r²SCAN moved their mean barriers by up to 0.7 eV, and the standard errors leave that out.", "A stack has a gap if r²SCAN gives it over 0.3 eV at its one k-point. The others are averaged in, and the mean is unsound if they are the majority.", "By our own rule, a cell is partly crystallised if its cations' strongest Bragg peak is over half a perfect crystal's. Glassy ones have 0.15 to 0.4 of it, and some lie between.", "The hybrid's gaps of these glasses can miss those of real films by about 2 eV either way. Silica's is 9.9 eV against a measured 8.9 (Afanas'ev and Stesmans, 2000)."], "this_stack": {"electron_barrier_ev": 2.169, "hole_barrier_ev": 2.811, "r2scan_gap_at_one_k_point_ev": 0.612}, "mean_of_all_stacks": {"electron_barrier_ev": 2.026, "hole_barrier_ev": 2.954, "percent_with_a_gap": 100.0}, "partly_crystallised": false, "strongest_bragg_peak_of_the_cations": 0.212, "mean_atom_of_the_channel_faces": {"bonds_to_insulator_anions": 2.0, "bonds_to_insulator_cations": 0.0, "bonds_along_the_face": 0.0, "share_with_under_four_bonds": 0.062}, "largest_force_left_ev_angstrom": 0.058, "quench_ps": 13.8, "structure_from_learned_potential": {"lattice_angstrom": [[11.229, 0.0, 0.0], [0.0, 11.229, 0.0], [0.0, 0.0, 31.0]], "sites_fractional": [["Ge", 0.0228, 0.0143, 0.4504], ["Ge", 0.2237, 0.2362, 0.4568], ["Ge", 0.0089, 0.5192, 0.4415], ["Ge", 0.2306, 0.7129, 0.4503], ["Ge", 0.5249, 0.0233, 0.455], ["Ge", 0.7434, 0.2436, 0.4548], ["Ge", 0.5246, 0.501, 0.4539], ["Ge", 0.74, 0.7137, 0.453], ["Ge", 0.3731, 0.1263, 0.4109], ["Ge", 0.3776, 0.6084, 0.4074], ["Ge", 0.8737, 0.1214, 0.4079], ["Ge", 0.8717, 0.6294, 0.3985], ["Si", 0.1281, 0.3728, 0.4058], ["Si", 0.1369, 0.8742, 0.4077], ["Si", 0.633, 0.3722, 0.4055], ["Si", 0.6302, 0.8721, 0.4122], ["Si", 0.254, 0.0005, 0.3637], ["Si", 0.2503, 0.4941, 0.3618], ["Si", 0.7482, 0.9938, 0.3644], ["Si", 0.7477, 0.4964, 0.3604], ["Ge", 0.9988, 0.2499, 0.3629], ["Ge", 0.0062, 0.76, 0.3613], ["Ge", 0.4988, 0.2509, 0.3639], ["Ge", 0.5005, 0.7507, 0.3655], ["Ge", 0.1264, 0.1236, 0.317], ["Ge", 0.3736, 0.3764, 0.317], ["Ge", 0.1264, 0.6236, 0.317], ["Ge", 0.3736, 0.8764, 0.317], ["Ge", 0.6264, 0.1236, 0.317], ["Ge", 0.8736, 0.3764, 0.317], ["Ge", 0.6264, 0.6236, 0.317], ["Ge", 0.8736, 0.8764, 0.317], ["Ge", 0.0014, 0.9986, 0.2707], ["Ge", 0.2486, 0.2514, 0.2707], ["Ge", 0.0014, 0.4986, 0.2707], ["Ge", 0.2486, 0.7514, 0.2707], ["Ge", 0.5014, 0.9986, 0.2707], ["Ge", 0.7486, 0.2514, 0.2707], ["Ge", 0.5014, 0.4986, 0.2707], ["Ge", 0.7486, 0.7514, 0.2707], ["Ge", 0.3736, 0.1236, 0.2254], ["Ge", 0.3736, 0.6236, 0.2254], ["Ge", 0.8736, 0.1236, 0.2254], ["Ge", 0.8736, 0.6236, 0.2254], ["Si", 0.1264, 0.3764, 0.2254], ["Si", 0.1264, 0.8764, 0.2254], ["Si", 0.6264, 0.3764, 0.2254], ["Si", 0.6264, 0.8764, 0.2254], ["Si", 0.2486, 0.9986, 0.1811], ["Si", 0.2486, 0.4986, 0.1811], ["Si", 0.7486, 0.9986, 0.1811], ["Si", 0.7486, 0.4986, 0.1811], ["Ge", 0.0014, 0.2514, 0.1811], ["Ge", 0.0014, 0.7514, 0.1811], ["Ge", 0.5014, 0.2514, 0.1811], ["Ge", 0.5014, 0.7514, 0.1811], ["Ge", 0.1264, 0.1236, 0.1358], ["Ge", 0.3736, 0.3764, 0.1358], ["Ge", 0.1264, 0.6236, 0.1358], ["Ge", 0.3736, 0.8764, 0.1358], ["Ge", 0.6264, 0.1236, 0.1358], ["Ge", 0.8736, 0.3764, 0.1358], ["Ge", 0.6264, 0.6236, 0.1358], ["Ge", 0.8736, 0.8764, 0.1358], ["Ge", 0.0024, 0.0007, 0.0872], ["Ge", 0.2446, 0.2538, 0.0898], ["Ge", 0.9973, 0.505, 0.0882], ["Ge", 0.2447, 0.7526, 0.0867], ["Ge", 0.5059, 0.999, 0.089], ["Ge", 0.7431, 0.2525, 0.0892], ["Ge", 0.4979, 0.5068, 0.0894], ["Ge", 0.7464, 0.7514, 0.0869], ["Ge", 0.3752, 0.1265, 0.0478], ["Ge", 0.3598, 0.6123, 0.0412], ["Ge", 0.8682, 0.1264, 0.0439], ["Ge", 0.8643, 0.6205, 0.0397], ["Si", 0.1263, 0.3844, 0.0446], ["Si", 0.129, 0.8852, 0.0385], ["Si", 0.6239, 0.3852, 0.0455], ["Si", 0.6286, 0.8805, 0.0403], ["Si", 0.2789, 0.0004, 0.9981], ["Si", 0.2532, 0.4681, 0.9873], ["Si", 0.7747, 0.9855, 0.9973], ["Si", 0.758, 0.473, 0.9956], ["Ge", 0.9751, 0.276, 0.001], ["Ge", 0.9847, 0.7617, 0.9962], ["Ge", 0.4797, 0.2741, 0.0033], ["Ge", 0.4673, 0.7741, 0.0011], ["O", 0.0333, 0.6979, 0.9459], ["O", 0.9224, 0.6431, 0.5683], ["O", 0.1407, 0.4134, 0.9548], ["O", 0.4872, 0.7198, 0.9451], ["Zr", 0.8848, 0.8129, 0.7498], ["Hf", 0.8182, 0.8883, 0.9105], ["Hf", 0.597, 0.6322, 0.7901], ["Hf", 0.4219, 0.5715, 0.6332], ["O", 0.117, 0.5704, 0.7339], ["O", 0.8279, 0.715, 0.5003], ["O", 0.4261, 0.3481, 0.6341], ["Zr", 0.5675, 0.9396, 0.8387], ["O", 0.7901, 0.1397, 0.7363], ["O", 0.2209, 0.9753, 0.647], ["O", 0.9597, 0.4035, 0.5593], ["O", 0.1903, 0.3546, 0.6049], ["Zr", 0.3767, 0.8888, 0.6528], ["Hf", 0.6544, 0.2008, 0.9068], ["O", 0.1215, 0.1231, 0.4723], ["O", 0.5782, 0.3356, 0.8788], ["O", 0.0636, 0.3738, 0.8774], ["O", 0.2986, 0.7841, 0.703], ["O", 0.6798, 0.5438, 0.7326], ["O", 0.4612, 0.2097, 0.557], ["O", 0.4369, 0.9932, 0.7955], ["Zr", 0.8419, 0.508, 0.5348], ["O", 0.0401, 0.4199, 0.7964], ["O", 0.7541, 0.2798, 0.8044], ["O", 0.3035, 0.3317, 0.8848], ["O", 0.7825, 0.7218, 0.934], ["Hf", 0.1023, 0.0128, 0.7733], ["O", 0.1272, 0.7851, 0.5508], ["O", 0.638, 0.321, 0.6834], ["O", 0.5651, 0.2169, 0.9614], ["O", 0.0266, 0.209, 0.9513], ["O", 0.284, 0.7059, 0.6262], ["O", 0.9109, 0.04, 0.6526], ["O", 0.3365, 0.2155, 0.7005], ["O", 0.6751, 0.5153, 0.956], ["O", 0.2715, 0.7223, 0.7883], ["O", 0.4986, 0.7352, 0.6503], ["O", 0.9691, 0.1957, 0.8268], ["Hf", 0.9682, 0.138, 0.8923], ["O", 0.2694, 0.4613, 0.8147], ["O", 0.0669, 0.5625, 0.6412], ["O", 0.6578, 0.9914, 0.5814], ["O", 0.6767, 0.9944, 0.7919], ["Zr", 0.9381, 0.5185, 0.7453], ["O", 0.446, 0.5712, 0.8729], ["O", 0.8495, 0.5147, 0.6373], ["O", 0.1483, 0.6373, 0.869], ["O", 0.1046, 0.6252, 0.4689], ["O", 0.6309, 0.136, 0.4677], ["Zr", 0.7186, 0.4045, 0.6291], ["O", 0.2532, 0.0961, 0.9604], ["O", 0.8296, 0.2643, 0.8926], ["O", 0.7499, 0.8779, 0.7105], ["Hf", 0.183, 0.302, 0.8298], ["O", 0.8562, 0.3684, 0.724], ["O", 0.8242, 0.4976, 0.7982], ["O", 0.8965, 0.8691, 0.5915], ["O", 0.2978, 0.5167, 0.6769], ["O", 0.0003, 0.9671, 0.9132], ["Hf", 0.8468, 0.6554, 0.8374], ["O", 0.2605, 0.5847, 0.9535], ["O", 0.8758, 0.8836, 0.9817], ["O", 0.0477, 0.1007, 0.7152], ["Zr", 0.3768, 0.3604, 0.5483], ["Hf", 0.0989, 0.8448, 0.8812], ["Hf", 0.4451, 0.3987, 0.8457], ["O", 0.6577, 0.0773, 0.6652], ["Hf", 0.0669, 0.9594, 0.6729], ["O", 0.525, 0.7149, 0.7368], ["O", 0.8651, 0.2854, 0.635], ["O", 0.8993, 0.4604, 0.476], ["Hf", 0.4994, 0.2027, 0.6692], ["O", 0.0697, 0.3197, 0.6779], ["O", 0.3769, 0.5515, 0.5719], ["Zr", 0.2495, 0.3446, 0.6648], ["O", 0.7519, 0.7359, 0.7877], ["O", 0.8873, 0.6658, 0.7072], ["O", 0.9051, 0.5282, 0.88], ["O", 0.6764, 0.6084, 0.8527], ["O", 0.1473, 0.1598, 0.8785], ["O", 0.0539, 0.867, 0.7296], ["O", 0.4728, 0.981, 0.5052], ["O", 0.3896, 0.8821, 0.5818], ["Hf", 0.8171, 0.1068, 0.8037], ["Hf", 0.0611, 0.5351, 0.9123], ["O", 0.1246, 0.9276, 0.8289], ["O", 0.9222, 0.794, 0.8665], ["Zr", 0.6425, 0.6813, 0.6869], ["Hf", 0.6394, 0.0191, 0.7261], ["Hf", 0.9564, 0.8075, 0.5367], ["O", 0.3688, 0.8929, 0.985], ["O", 0.8187, 0.0395, 0.8664], ["Hf", 0.2077, 0.2478, 0.9299], ["O", 0.4446, 0.0643, 0.6313], ["Hf", 0.0118, 0.4022, 0.6195], ["Hf", 0.8965, 0.37, 0.8398], ["O", 0.3186, 0.7373, 0.496], ["O", 0.7049, 0.4313, 0.5661], ["Zr", 0.6384, 0.6507, 0.9138], ["O", 0.4818, 0.9406, 0.7086], ["O", 0.3774, 0.2575, 0.8103], ["O", 0.501, 0.776, 0.8139], ["O", 0.6382, 0.602, 0.4727], ["Zr", 0.3381, 0.6747, 0.9063], ["O", 0.3476, 0.3545, 0.9774], ["O", 0.2579, 0.305, 0.506], ["O", 0.5483, 0.4526, 0.7918], ["Zr", 0.9158, 0.6875, 0.6316], ["Hf", 0.1635, 0.5947, 0.7989], ["Zr", 0.7614, 0.9484, 0.63], ["O", 0.7432, 0.0342, 0.9489], ["Hf", 0.3866, 0.8357, 0.7602], ["Zr", 0.2919, 0.7425, 0.5598], ["O", 0.2633, 0.9808, 0.7483], ["Hf", 0.1765, 0.6658, 0.6807], ["O", 0.1843, 0.1748, 0.7832], ["O", 0.6578, 0.8402, 0.8833], ["O", 0.7472, 0.7634, 0.64], ["Zr", 0.6791, 0.3636, 0.7494], ["O", 0.9193, 0.972, 0.7819], ["O", 0.5634, 0.0833, 0.8748], ["O", 0.5368, 0.1763, 0.737], ["Hf", 0.4927, 0.0353, 0.5667], ["O", 0.5988, 0.5386, 0.6475], ["O", 0.4726, 0.4278, 0.4998], ["O", 0.9807, 0.6715, 0.791], ["O", 0.9621, 0.9391, 0.4943], ["O", 0.0543, 0.7855, 0.6532], ["O", 0.8683, 0.3857, 0.9805], ["Hf", 0.3624, 0.1359, 0.764], ["O", 0.2693, 0.831, 0.8982], ["Zr", 0.9139, 0.2049, 0.6921]]}, "structure_after_r2scan": {"lattice_angstrom": [[11.229, 0.0, 0.0], [0.0, 11.229, 0.0], [0.0, 0.0, 31.0]], "sites_fractional": [["Ge", 0.0268, 0.0097, 0.4512], ["Ge", 0.2188, 0.2364, 0.4576], ["Ge", 0.0037, 0.5171, 0.4433], ["Ge", 0.2242, 0.712, 0.4518], ["Ge", 0.5212, 0.0198, 0.455], ["Ge", 0.7277, 0.2268, 0.4391], ["Ge", 0.5143, 0.5047, 0.4576], ["Ge", 0.7365, 0.7102, 0.4546], ["Ge", 0.3704, 0.1268, 0.4124], ["Ge", 0.3717, 0.6088, 0.4087], ["Ge", 0.8829, 0.1135, 0.4055], ["Ge", 0.8694, 0.6284, 0.4], ["Si", 0.126, 0.3738, 0.4075], ["Si", 0.1365, 0.8729, 0.4079], ["Si", 0.6231, 0.3839, 0.4057], ["Si", 0.6293, 0.8705, 0.4137], ["Si", 0.2541, 0.0001, 0.3636], ["Si", 0.2488, 0.4927, 0.362], ["Si", 0.7453, 0.9911, 0.3638], ["Si", 0.7482, 0.4975, 0.36], ["Ge", 0.0009, 0.2523, 0.3622], ["Ge", 0.0046, 0.7584, 0.3615], ["Ge", 0.4968, 0.2493, 0.3638], ["Ge", 0.4993, 0.7494, 0.3658], ["Ge", 0.1264, 0.1236, 0.317], ["Ge", 0.3736, 0.3764, 0.317], ["Ge", 0.1264, 0.6236, 0.317], ["Ge", 0.3736, 0.8764, 0.317], ["Ge", 0.6264, 0.1236, 0.317], ["Ge", 0.8736, 0.3764, 0.317], ["Ge", 0.6264, 0.6236, 0.317], ["Ge", 0.8736, 0.8764, 0.317], ["Ge", 0.0014, 0.9986, 0.2707], ["Ge", 0.2486, 0.2514, 0.2707], ["Ge", 0.0014, 0.4986, 0.2707], ["Ge", 0.2486, 0.7514, 0.2707], ["Ge", 0.5014, 0.9986, 0.2707], ["Ge", 0.7486, 0.2514, 0.2707], ["Ge", 0.5014, 0.4986, 0.2707], ["Ge", 0.7486, 0.7514, 0.2707], ["Ge", 0.3736, 0.1236, 0.2254], ["Ge", 0.3736, 0.6236, 0.2254], ["Ge", 0.8736, 0.1236, 0.2254], ["Ge", 0.8736, 0.6236, 0.2254], ["Si", 0.1264, 0.3764, 0.2254], ["Si", 0.1264, 0.8764, 0.2254], ["Si", 0.6264, 0.3764, 0.2254], ["Si", 0.6264, 0.8764, 0.2254], ["Si", 0.2486, 0.9986, 0.1811], ["Si", 0.2486, 0.4986, 0.1811], ["Si", 0.7486, 0.9986, 0.1811], ["Si", 0.7486, 0.4986, 0.1811], ["Ge", 0.0014, 0.2514, 0.1811], ["Ge", 0.0014, 0.7514, 0.1811], ["Ge", 0.5014, 0.2514, 0.1811], ["Ge", 0.5014, 0.7514, 0.1811], ["Ge", 0.1264, 0.1236, 0.1358], ["Ge", 0.3736, 0.3764, 0.1358], ["Ge", 0.1264, 0.6236, 0.1358], ["Ge", 0.3736, 0.8764, 0.1358], ["Ge", 0.6264, 0.1236, 0.1358], ["Ge", 0.8736, 0.3764, 0.1358], ["Ge", 0.6264, 0.6236, 0.1358], ["Ge", 0.8736, 0.8764, 0.1358], ["Ge", 0.0026, 0.0002, 0.088], ["Ge", 0.245, 0.2537, 0.0907], ["Ge", 0.9972, 0.504, 0.089], ["Ge", 0.2456, 0.7519, 0.0869], ["Ge", 0.5058, 0.9988, 0.0897], ["Ge", 0.7433, 0.2522, 0.0901], ["Ge", 0.4975, 0.5073, 0.0899], ["Ge", 0.7465, 0.7512, 0.0877], ["Ge", 0.3763, 0.1275, 0.0486], ["Ge", 0.3618, 0.6136, 0.0406], ["Ge", 0.8695, 0.1272, 0.0447], ["Ge", 0.8652, 0.6207, 0.0407], ["Si", 0.1271, 0.384, 0.0454], ["Si", 0.1299, 0.8851, 0.0391], ["Si", 0.6242, 0.3853, 0.0469], ["Si", 0.629, 0.8803, 0.0406], ["Si", 0.2798, 0.0004, 0.9998], ["Si", 0.2558, 0.4689, 0.9895], ["Si", 0.7776, 0.9846, 0.9994], ["Si", 0.7588, 0.4733, 0.9977], ["Ge", 0.9771, 0.2765, 0.0026], ["Ge", 0.9865, 0.7607, 0.9984], ["Ge", 0.4825, 0.2745, 0.0049], ["Ge", 0.4681, 0.7749, 0.0019], ["O", 0.0337, 0.6939, 0.9484], ["O", 0.9249, 0.6423, 0.5702], ["O", 0.1423, 0.4119, 0.9571], ["O", 0.4855, 0.7178, 0.9461], ["Zr", 0.8889, 0.8097, 0.7528], ["Hf", 0.8194, 0.8862, 0.9124], ["Hf", 0.599, 0.6325, 0.7933], ["Hf", 0.4298, 0.5785, 0.6352], ["O", 0.1222, 0.5699, 0.7354], ["O", 0.8265, 0.7069, 0.502], ["O", 0.4335, 0.346, 0.6358], ["Zr", 0.5671, 0.94, 0.8412], ["O", 0.795, 0.1357, 0.7375], ["O", 0.2242, 0.9769, 0.6499], ["O", 0.9648, 0.406, 0.5598], ["O", 0.2036, 0.3618, 0.6028], ["Zr", 0.3795, 0.89, 0.6548], ["Hf", 0.658, 0.1961, 0.9088], ["O", 0.1162, 0.1239, 0.474], ["O", 0.5806, 0.3286, 0.8797], ["O", 0.0695, 0.3732, 0.8793], ["O", 0.3009, 0.7838, 0.7057], ["O", 0.6833, 0.5468, 0.735], ["O", 0.4423, 0.2074, 0.558], ["O", 0.4359, 0.9925, 0.7985], ["Zr", 0.8427, 0.5089, 0.5358], ["O", 0.045, 0.419, 0.7984], ["O", 0.7585, 0.2797, 0.8053], ["O", 0.3078, 0.3312, 0.8864], ["O", 0.782, 0.7234, 0.9377], ["Hf", 0.1033, 0.0136, 0.7748], ["O", 0.1295, 0.7815, 0.554], ["O", 0.6434, 0.3208, 0.6858], ["O", 0.5705, 0.2191, 0.9631], ["O", 0.028, 0.2087, 0.9528], ["O", 0.2904, 0.7119, 0.6289], ["O", 0.9139, 0.0396, 0.6528], ["O", 0.3408, 0.2182, 0.7018], ["O", 0.6767, 0.5163, 0.958], ["O", 0.2736, 0.7222, 0.7911], ["O", 0.5055, 0.7402, 0.6531], ["O", 0.9716, 0.1938, 0.8284], ["Hf", 0.9718, 0.1361, 0.894], ["O", 0.2742, 0.4615, 0.8166], ["O", 0.0723, 0.5627, 0.6425], ["O", 0.6566, 0.0014, 0.5798], ["O", 0.675, 0.9992, 0.7945], ["Zr", 0.9446, 0.5173, 0.7464], ["O", 0.4518, 0.5684, 0.8738], ["O", 0.856, 0.5153, 0.6391], ["O", 0.151, 0.6372, 0.8704], ["O", 0.0944, 0.6289, 0.4714], ["O", 0.6294, 0.1372, 0.4676], ["Zr", 0.7205, 0.4086, 0.6314], ["O", 0.2537, 0.0959, 0.962], ["O", 0.8334, 0.2632, 0.894], ["O", 0.7426, 0.8635, 0.7176], ["Hf", 0.1874, 0.3011, 0.831], ["O", 0.8637, 0.3675, 0.7251], ["O", 0.8291, 0.4954, 0.7992], ["O", 0.8993, 0.8707, 0.5896], ["O", 0.3046, 0.5188, 0.6776], ["O", 0.0024, 0.9654, 0.9148], ["Hf", 0.8506, 0.6514, 0.8395], ["O", 0.262, 0.5808, 0.9527], ["O", 0.8787, 0.8837, 0.9842], ["O", 0.047, 0.101, 0.7168], ["Zr", 0.3612, 0.3603, 0.5514], ["Hf", 0.1008, 0.8441, 0.8825], ["Hf", 0.4488, 0.396, 0.8473], ["O", 0.6653, 0.071, 0.6666], ["Hf", 0.0688, 0.9602, 0.6742], ["O", 0.5263, 0.7145, 0.7399], ["O", 0.8672, 0.2881, 0.6359], ["O", 0.8921, 0.4537, 0.4769], ["Hf", 0.504, 0.2017, 0.6714], ["O", 0.0783, 0.3131, 0.6747], ["O", 0.3789, 0.5592, 0.5746], ["Zr", 0.2581, 0.3463, 0.6641], ["O", 0.7542, 0.7335, 0.7914], ["O", 0.8911, 0.6648, 0.7089], ["O", 0.9094, 0.5253, 0.8819], ["O", 0.6811, 0.6045, 0.8552], ["O", 0.1501, 0.1602, 0.88], ["O", 0.0544, 0.8687, 0.731], ["O", 0.4734, 0.981, 0.5058], ["O", 0.3917, 0.8832, 0.5832], ["Hf", 0.8188, 0.1057, 0.8052], ["Hf", 0.0661, 0.5334, 0.9143], ["O", 0.1251, 0.9281, 0.8306], ["O", 0.9245, 0.7903, 0.8691], ["Zr", 0.6482, 0.6899, 0.691], ["Hf", 0.6445, 0.0157, 0.7274], ["Hf", 0.9612, 0.8011, 0.5365], ["O", 0.3712, 0.8945, 0.9865], ["O", 0.8186, 0.0402, 0.8684], ["Hf", 0.2107, 0.2485, 0.9314], ["O", 0.4509, 0.0635, 0.6333], ["Hf", 0.0146, 0.404, 0.6198], ["Hf", 0.9003, 0.368, 0.8415], ["O", 0.3141, 0.7367, 0.4971], ["O", 0.7086, 0.4326, 0.5683], ["Zr", 0.6392, 0.6517, 0.9157], ["O", 0.4826, 0.9416, 0.7113], ["O", 0.379, 0.2572, 0.811], ["O", 0.5021, 0.775, 0.817], ["O", 0.6291, 0.6055, 0.4753], ["Zr", 0.3385, 0.6721, 0.9058], ["O", 0.3507, 0.3544, 0.9794], ["O", 0.2477, 0.3082, 0.5067], ["O", 0.5541, 0.451, 0.7939], ["Zr", 0.9187, 0.6891, 0.6333], ["Hf", 0.1673, 0.5932, 0.8007], ["Zr", 0.7657, 0.9532, 0.6257], ["O", 0.7463, 0.0333, 0.9509], ["Hf", 0.3884, 0.8354, 0.7625], ["Zr", 0.2958, 0.7406, 0.5612], ["O", 0.264, 0.9801, 0.7504], ["Hf", 0.1811, 0.6663, 0.6818], ["O", 0.1864, 0.174, 0.7845], ["O", 0.6606, 0.8375, 0.8849], ["O", 0.7538, 0.7723, 0.6423], ["Zr", 0.6847, 0.3681, 0.7516], ["O", 0.9202, 0.9692, 0.7845], ["O", 0.5616, 0.077, 0.8799], ["O", 0.5392, 0.1713, 0.7383], ["Hf", 0.4874, 0.0364, 0.5675], ["O", 0.6052, 0.5438, 0.6502], ["O", 0.4637, 0.4302, 0.5031], ["O", 0.9842, 0.6702, 0.7928], ["O", 0.9627, 0.9329, 0.494], ["O", 0.0569, 0.7862, 0.6548], ["O", 0.8691, 0.3858, 0.9829], ["Hf", 0.3647, 0.1341, 0.765], ["O", 0.2698, 0.8298, 0.9008], ["Zr", 0.9145, 0.2037, 0.6924]]}, "definitions": "The barrier for holes is the channel's valence edge less the insulator's, and that for electrons is the insulator's conduction edge less the channel's. By our own rule, the glass's valence edge passes over one filled level for every 20 anions, which in oxides usually puts it 0.2 to 0.7 eV under the highest, and with nitrogen can put it further. Its conduction edge passes over up to as many empty levels that are spread over fewer than ten atoms.", "run_times": ["r²SCAN and HSE06 on the channel's crystal in our DFT code (8 atoms): 227 s on 16 vCPUs (AMD EPYC).", "melt, quench and vibrations of the glass with PET-MAD, 6 runs (99 atoms): 1,323 to 3,395 s each on 4 vCPUs (AMD EPYC, Intel Xeon).", "r²SCAN relaxation of the glass in our DFT code, 6 runs (99 atoms): 97 to 280 s each on 16 vCPUs (AMD EPYC, Intel Xeon).", "levels of the glass in our DFT code, once with HSE06 and twice with dielectric-dependent PBE0, 6 runs (99 atoms): 339 to 911 s each on 16 vCPUs (AMD EPYC, Intel Xeon).", "melt and quench of the insulator on the channel with PET-MAD, 10 runs (224 atoms): 622 to 1,335 s each on 16 vCPUs (AMD EPYC, Intel Xeon).", "r²SCAN relaxation of the stack in our DFT code, 10 runs (224 atoms): 238 to 698 s each on 16 vCPUs (AMD EPYC, Intel Xeon)."]}